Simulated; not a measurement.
{"formula": "Y3RuIn3Ge2", "space_group": "P-62m", "property": "plasma frequency and Fermi velocity", "method": {"name": "r²SCAN", "program": "The DFT code and BoltzTraP2 26.3.1", "known_error": "In our tests on 28 metals, its plasma frequencies missed the measured ones by 13% in the median and were mostly too high, most of all in the magnets Fe and FeSn, at 1.7 and 2.6 times the measured."}, "notes": ["BoltzTraP2 interpolated the bands from 96 irreducible k-points. The sums over the Fermi surface are at 300 K, without spin–orbit coupling. The plasma frequency is Drude's, unscreened. All electrons are taken to have one mean free path λ, which isn't calculated. Correlations that make electrons heavier are left out."], "structure": {"cell": {"a": 7.3, "c": 4.313}, "sites": [["Y", "3f", 0.4069, 0, 0], ["Ru", "1a", 0, 0, 0], ["In", "3g", 0.7593, 0, 0.5], ["Ge", "2d", "1/3", "2/3", 0.5]], "relaxed_in": "r²SCAN", "starting_structure": "a calculated one from the Alexandria database"}, "values": {"plasma_frequency_eV": 1.99, "rms_fermi_velocity_1e5_m_per_s": 3.47, "resistivity_times_mean_free_path_1e-16_ohm_m2": 47.1, "lowest_plasma_frequency_eV": 1.74, "highest_plasma_frequency_eV": 2.41, "resistivity_times_mean_free_path_along_best_axis_1e-16_ohm_m2": 32.1, "resistivity_times_mean_free_path_along_worst_axis_1e-16_ohm_m2": 61.3}, "ground_state": {"method": "r²SCAN", "program": "dft", "energy_above_hull_meV_per_atom": 0, "magnetic_order": "none"}, "notes_on_the_results": {"notes": ["The plasma frequency is 1.74 eV in the ab plane and 2.41 along c, with a root mean square of 1.99. On their own k-mesh, these sums have 0.28 states per eV and atom at the Fermi level.", "The resistivity times λ is 61.3 × 10⁻¹⁶ Ω m² in the ab plane and 32.1 along c, with a harmonic mean of 47.1."]}, "run_times": {"this_property": ["r²SCAN single point with band energies, 2 runs (9 atoms, 324 k-points): 27 s (bands at 48 k-points) and 35 s (bands at 96 k-points) on 4 vCPUs (AMD EPYC).", "r²SCAN single point with band energies (9 atoms, 324 k-points, bands at 320 k-points): 20 s on 16 vCPUs (AMD EPYC).", "BoltzTraP2, band interpolation and Boltzmann transport, 2 runs (9 atoms): 3 s (5 bands, 48 irreducible k-points) and 3 s (6 bands, 96 irreducible k-points) on 4 vCPUs (AMD EPYC).", "Together these used 9.9 vCPU-minutes."]}}